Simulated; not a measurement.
{"formula": "Sc4AgAu3", "space_group": "R-3m", "property": "plasma frequency and Fermi velocity", "method": {"name": "r²SCAN", "program": "The DFT code and BoltzTraP2 26.3.1", "known_error": "In our tests on 28 metals, its plasma frequencies missed the measured ones by 13% in the median and were mostly too high, most of all in the magnets Fe and FeSn, at 1.7 and 2.6 times the measured."}, "notes": ["BoltzTraP2 interpolated the bands from 2480 irreducible k-points. The sums over the Fermi surface are at 300 K, without spin–orbit coupling. The plasma frequency is Drude's, unscreened. All electrons are taken to have one mean free path λ, which isn't calculated. Correlations that make electrons heavier are left out."], "structure": {"cell": {"a": 4.789, "c": 23.562}, "sites": [["Sc", "6c", 0, 0, 0.1268], ["Sc", "6c", 0, 0, 0.3772], ["Ag", "3a", 0, 0, 0], ["Au", "3b", 0, 0, 0.5], ["Au", "6c", 0, 0, 0.2557]], "relaxed_in": "r²SCAN", "starting_structure": "a calculated one from the Alexandria database"}, "values": {"plasma_frequency_eV": 4.7, "rms_fermi_velocity_1e5_m_per_s": 5.16, "resistivity_times_mean_free_path_1e-16_ohm_m2": 11.9, "lowest_plasma_frequency_eV": 4.49, "highest_plasma_frequency_eV": 4.8, "resistivity_times_mean_free_path_along_best_axis_1e-16_ohm_m2": 11.5, "resistivity_times_mean_free_path_along_worst_axis_1e-16_ohm_m2": 12.7}, "ground_state": {"method": "r²SCAN", "program": "dft", "energy_above_hull_meV_per_atom": 3, "magnetic_order": "none"}, "notes_on_the_results": {"notes": ["The plasma frequency is 4.80 eV in the ab plane and 4.49 along c, with a root mean square of 4.70. On their own k-mesh, these sums have 0.62 states per eV and atom at the Fermi level.", "The resistivity times λ is 11.5 × 10⁻¹⁶ Ω m² in the ab plane and 12.7 along c, with a harmonic mean of 11.9."]}, "run_times": {"this_property": ["r²SCAN single point with band energies, 2 runs (8 atoms, 256 k-points): 17 s (bands at 58 k-points) and 27 s (bands at 144 k-points) on 4 vCPUs (AMD EPYC).", "r²SCAN single point with band energies, 8 runs (8 atoms, 256 k-points): from 10 s (bands at 320 k-points) to 22 s (bands at 1,240 k-points) on 16 vCPUs (AMD EPYC), summing to 2.0 min.", "BoltzTraP2, band interpolation and Boltzmann transport, 5 runs (8 atoms, 6 bands): from 7 s (58 irreducible k-points) to 61 s (2,480 irreducible k-points) on 4 vCPUs (AMD EPYC), summing to 98 s.", "Together these used 41 vCPU-minutes."]}}